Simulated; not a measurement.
{"formula": "Rb2KPaS4", "space_group": "P2/m", "property": "band gap", "method": {"name": "HSE06, without phonons or spin–orbit coupling, but for the values that name the coupling", "program": "dft", "known_error": "In our three tests on gaps that end in an empty f level, HSE06 without spin–orbit coupling lay 0 to 1.1 eV above the measured optical gap."}, "notes": ["The change that spin–orbit coupling makes to the gap is from HSE06 made self-consistent with it.", "Coordinates of k are in the reciprocal axes of the conventional cell.", "The remaining notes are on the crystal's structure and ground state.", "Few compounds of Pa have been made, so a missing competing phase is likelier than usual."], "structure": {"cell": {"a": 7.598, "b": 4.209, "c": 7.875, "beta": 107.88}, "sites": [["Rb", "1a", 0, 0, 0], ["Rb", "1e", 0.5, 0.5, 0], ["K", "1f", 0, 0.5, 0.5], ["Pa", "1g", 0.5, 0, 0.5], ["S", "2m", 0.2897, 0, 0.6977], ["S", "2n", 0.3009, 0.5, 0.3068]], "relaxed_in": "r²SCAN+rVV10", "starting_structure": "a calculated one from the Alexandria database"}, "values": {"band_gap_eV": 2.75, "gap_type": "indirect", "valence_top_at": "zone-boundary point k = (0.5, 0, −0.5)", "conduction_bottom_at": "zone-boundary point k = (0.5, 0.5, 0)", "least_direct_gap_eV": 2.98, "least_direct_gap_at": "zone-boundary point k = (0, 0.5, 0)", "band_gap_with_spin_orbit_eV": 2.53, "least_direct_gap_with_spin_orbit_eV": 2.76}, "ground_state": {"method": "r²SCAN+rVV10", "program": "dft", "energy_above_hull_meV_per_atom": 28, "band_gap_eV": 1.8, "band_gap_with_spin_orbit_eV": 1.54, "magnetic_order": "none"}, "run_times": {"this_property": ["HSE06 single point with band energies (8 atoms, 48 k-points, bands at 5 k-points): 91 s on 16 vCPUs (Intel Xeon).", "HSE06 single point (8 atoms, 16 k-points): 33 s on 16 vCPUs (Intel Xeon).", "HSE06+SOC single point (8 atoms, 16 k-points): 2.0 min on 16 vCPUs (Intel Xeon).", "Together these used 65 vCPU-minutes."]}}